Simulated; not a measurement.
{"formula": "KTlHfF6", "space_group": "P-31c", "property": "effective masses", "method": {"name": "r²SCAN without spin–orbit coupling or phonons, as the bare bands' conductivity masses, averaged over each edge's carriers at 300 K", "program": "The DFT code and BoltzTraP2 26.3.1", "known_error": "Without spin–orbit coupling, masses in compounds of Tl, Pb, Bi, Po or At can be far off, and in our tests on two lead chalcogenides were about four times the measured ones or more."}, "notes": ["A carrier's mass is the harmonic mean over directions.", "The distance to the next band is the least at one k-point, among the states within 0.1 eV of the edge.", "Spin–orbit coupling on its heavy atoms can change the masses markedly.", "The remaining notes are on the crystal's structure and ground state.", "The gap of a halide in r²SCAN is typically 25 to 35% too narrow, by our tests.", "With spin–orbit coupling a gap in r²SCAN is usually too narrow, so it needn't be nearer the real one than the gap without."], "values": {"electron_mass_mₑ": 0.9, "electron_masses_by_direction_mₑ": {"in the ab plane": 1.5, "along c": 0.49}, "electron_density_of_states_mass_mₑ": 1.0, "effective_density_of_conduction_states_at_300_K_per_cm3": 2.6e+19, "conduction_bottom_at": "Γ", "distance_to_the_next_conduction_band_eV": 1.32, "hole_mass_mₑ": 1.8, "hole_masses_by_direction_mₑ": {"in the ab plane": 1.9, "along c": 1.5}, "hole_density_of_states_mass_mₑ": 1.7, "effective_density_of_valence_states_at_300_K_per_cm3": 5.3e+19, "valence_top_at": "Γ", "distance_to_the_next_valence_band_eV": 0.36}, "structure": {"cell": {"a": 6.483, "c": 9.742}, "sites": [["K", "2c", "1/3", "2/3", 0.25], ["Tl", "2b", 0, 0, 0], ["Hf", "2d", "2/3", "1/3", 0.25], ["F", "12i", 0.0735, 0.4114, 0.6359]], "relaxed_in": "r²SCAN", "starting_structure": "a calculated one from the Alexandria database"}, "ground_state": {"method": "r²SCAN", "program": "dft", "energy_above_hull_meV_per_atom": 44, "magnetic_order": "none"}, "run_times": {"this_property": ["r²SCAN single point with band energies (18 atoms, 24 k-points, bands at 32 k-points): 9 s on 4 vCPUs (AMD EPYC).", "r²SCAN single point with band energies, 4 runs (18 atoms, 24 k-points): from 16 s (bands at 129 k-points) to 38 s (bands at 320 k-points) on 16 vCPUs (Intel Xeon), summing to 1.7 min.", "BoltzTraP2, band interpolation and Boltzmann transport (18 atoms, 3 bands, 278 irreducible k-points): 3 s on 4 vCPUs (Intel Xeon).", "Together these used 28 vCPU-minutes."]}}